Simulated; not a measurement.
{"material": "amorphous Al₆₈Ti₂₂Si₁₀ oxide", "family": "silicate glasses and oxynitrides", "design": {"base": "Al", "second": "Ti", "second_percent": 22, "third": "Si", "third_percent": 10, "fourth": null, "fourth_percent": 0, "nitrogen": 0}, "nominal_atomic_percent": {"Al": 25.56, "O": 62.41, "Si": 3.76, "Ti": 8.27}, "method": "One cell of this glass, which learned potentials quenched from the melt and DFT then relaxed. One cell's values scatter about the glass's. Springs kept the hot anions from pairing. So fast a quench leaves more disorder than a real glass has, and the composition may really crystallise or unmix. VASP then calculated the cells in r²SCAN+rVV10 at one k-point, without spin. A cell counts as relaxed if no force is over 0.15 eV/Å. A learned potential proposes how the ions follow a strain or a field, and directions in which it slides are pinned. That can leave one cell's modulus a fifth too high. The moduli are Voigt's averages, an upper bound. Neighbours are counted within 1.32 times the cation's usual distance to its three nearest anions, and their means are over the cations. The mean bond length averages each kind of bond's median. The formation energy is from the elements' crystals and molecules, whose runs had their own cutoff and k-meshes, with no correction. The electrons' responses are plain r²SCAN's. The spectrum is of independent electrons on a finer mesh, with the empty bands raised by HSE06's shift. Tauc's line is fitted where α is 30,000 to 200,000 per cm, and no gap is given where it ends well below the cells' lowest transitions. The index is at 633 nm, from ε∞ in a finite field, with that spectrum's dispersion.", "check_against_measurements": {"summary": "Against measurements on dense films and bulk glasses of oxides and oxynitrides, this method's mean error, and its root-mean-square error in a change, were: density 1% low and 5% (45 cases); Young's modulus 18% low and 21% (29 cases); index 1% high and 3% (34 cases); dielectric constant κ 3% low and 37% (76 cases); Tauc gap 13% low and 23% (31 cases, and 1 with no value). Over amorphous materials of all sorts, they were 1% high and 2% for 50 bond lengths, and 1% high and 13% for 53 coordination numbers. No formation energy or thermal conductivity was compared.", "properties": {"density": {"bar": "met", "least_change_taken_as_resolved": "12%"}, "Young's modulus": {"bar": "missed, with an error in a change of 21% (23% among films), against a bar of 11% and 64% for predicting no change", "least_change_taken_as_resolved": "26%"}, "refractive index": {"bar": "missed, with an error in a change of 4.1% among films, against a bar of 3.5% and 19% for predicting no change", "least_change_taken_as_resolved": "7%"}, "dielectric constant κ": {"bar": "missed, with an error in a change of 37% (45% among films), against a bar of 15% and 90% for predicting no change", "least_change_taken_as_resolved": "57%"}, "Tauc gap": {"bar": "missed, with an error in a change of 23%, against a bar of 9% and 39% for predicting no change", "least_change_taken_as_resolved": "26%"}, "mean bond length": {"bar": "missed, with an error in a change of 2.7% among films, against a bar of 2% and 22% for predicting no change", "least_change_taken_as_resolved": "4%"}, "mean coordination number": {"bar": "missed, with an error in a change of 13% (15% among films), against a bar of 10% and 69% for predicting no change", "least_change_taken_as_resolved": "17%"}}}, "atoms_in_the_cell": {"Al": 26, "O": 63, "Si": 4, "Ti": 8}, "density_g_per_cm3": 3.403, "youngs_modulus_gpa": 151.864, "mean_coordination": 4.895, "mean_bond_length_angstrom": 1.843, "formation_energy_ev_per_atom": -3.201, "static_dielectric_constant": 13.889, "refractive_index": 1.854, "tauc_gap_ev": 4.112, "bulk_modulus_gpa": 114.792, "shear_modulus_gpa": 59.344, "electronic_dielectric_constant": 3.339, "hse06_gap_between_levels_at_gamma_ev": 4.364, "failures": [], "structure_from_the_learned_potential": {"cubic_cell_side_angstrom": 10.248, "positions_angstrom": {"Al": [[2.664, 1.874, 3.03], [8.727, 8.68, 0.68], [2.443, 5.723, 5.843], [5.314, 0.962, 8.875], [8.682, 5.732, 9.428], [6.016, 7.187, 2.019], [0.781, 8.375, 7.147], [4.161, 3.597, 4.587], [1.437, 9.361, 1.989], [9.618, 3.232, 9.722], [6.187, 3.312, 6.923], [2.35, 9.839, 5.019], [6.402, 1.399, 1.656], [4.3, 1.028, 6.035], [1.142, 7.402, 3.889], [8.561, 8.99, 7.842], [8.163, 2.781, 4.383], [7.845, 4.284, 1.937], [8.217, 1.595, 7.304], [4.232, 9.894, 1.293], [8.09, 7.766, 3.771], [0.358, 3.723, 2.172], [0.263, 0.474, 9.419], [9.446, 1.189, 1.865], [6.566, 5.844, 7.652], [0.463, 6.255, 1.056]], "O": [[7.343, 4.333, 3.765], [9.522, 5.152, 1.999], [6.118, 7.545, 7.332], [4.855, 5.076, 4.002], [0.784, 7.635, 2.112], [3.98, 1.539, 7.798], [2.221, 5.959, 3.888], [4.212, 6.768, 2.118], [5.119, 0.947, 0.37], [5.675, 0.143, 5.451], [10.203, 9.879, 0.745], [2.219, 8.821, 3.66], [1.046, 6.905, 5.875], [9.759, 8.197, 4.238], [0.021, 4.35, 5.664], [5.414, 0.053, 2.715], [4.117, 4.798, 0.323], [3.796, 6.86, 6.057], [1.935, 0.672, 9.185], [9.63, 1.739, 5.067], [8.962, 2.825, 2.696], [8.375, 5.4, 7.663], [2.852, 8.893, 0.561], [6.415, 3.123, 1.274], [6.579, 5.574, 1.521], [8.254, 6.309, 4.965], [1.687, 4.831, 1.518], [5.826, 4.325, 8.362], [8.372, 10.234, 6.638], [9.408, 1.807, 8.674], [0.114, 0.229, 3.11], [5.504, 8.507, 0.838], [2.667, 3.978, 5.438], [9.351, 7.629, 7.111], [8.187, 4.165, 10.197], [0.152, 2.379, 0.816], [0.222, 4.75, 9.396], [2.716, 0.508, 1.984], [2.378, 5.317, 7.677], [9.417, 7.083, 0.036], [7.737, 8.974, 9.398], [7.807, 7.946, 2.012], [7.704, 9.505, 4.163], [6.857, 6.351, 9.425], [4.217, 7.26, 9.059], [5.015, 2.667, 5.762], [2.482, 3.104, 9.291], [7.759, 2.882, 6.163], [6.932, 1.682, 3.634], [3.78, 3.185, 2.915], [1.511, 2.106, 6.981], [6.229, 5.075, 6.059], [5.195, 9.534, 8.462], [3.519, 9.614, 6.268], [2.94, 1.246, 4.719], [6.374, 7.036, 3.81], [0.817, 9.685, 5.872], [1.218, 2.807, 3.431], [6.603, 1.815, 8.065], [2.307, 8.275, 8.068], [1.811, 6.668, 10.078], [7.918, 0.575, 1.282], [10.18, 9.393, 8.394]], "Si": [[2.773, 7.84, 9.58], [2.439, 1.87, 8.286], [6.399, 5.503, 4.479], [6.379, 0.214, 4.054]], "Ti": [[1.036, 2.92, 5.394], [6.008, 8.125, 9.365], [9.432, 5.968, 6.217], [4.247, 8.107, 7.153], [9.547, 10.074, 4.792], [2.245, 4.882, 9.332], [5.845, 4.536, 0.087], [3.385, 5.308, 2.487]]}}, "structure_relaxed_by_dft": {"cubic_cell_side_angstrom": 10.247, "positions_angstrom": {"Al": [[2.667, 1.879, 3.027], [8.737, 8.675, 0.678], [2.432, 5.723, 5.824], [5.323, 0.96, 8.879], [8.675, 5.729, 9.426], [6.016, 7.19, 2.02], [0.783, 8.372, 7.143], [4.167, 3.608, 4.587], [1.439, 9.365, 1.993], [9.598, 3.22, 9.716], [6.182, 3.313, 6.924], [2.351, 9.841, 5.015], [6.402, 1.393, 1.663], [4.303, 1.022, 6.038], [1.136, 7.402, 3.882], [8.564, 8.995, 7.842], [8.163, 2.78, 4.382], [7.844, 4.281, 1.945], [8.221, 1.599, 7.295], [4.231, 9.887, 1.296], [8.09, 7.768, 3.768], [0.355, 3.721, 2.171], [0.267, 0.473, 9.416], [9.448, 1.187, 1.866], [6.556, 5.841, 7.655], [0.462, 6.262, 1.07]], "O": [[7.344, 4.329, 3.763], [9.516, 5.154, 2.001], [6.117, 7.545, 7.337], [4.865, 5.085, 3.997], [0.775, 7.648, 2.109], [3.991, 1.525, 7.794], [2.202, 5.954, 3.88], [4.211, 6.782, 2.139], [5.121, 0.944, 0.374], [5.685, 0.139, 5.466], [10.208, 9.879, 0.744], [2.218, 8.817, 3.662], [1.045, 6.916, 5.874], [9.756, 8.191, 4.251], [0.025, 4.364, 5.66], [5.414, 0.049, 2.719], [4.123, 4.807, 0.379], [3.8, 6.839, 6.062], [1.938, 0.687, 9.186], [9.634, 1.746, 5.072], [8.963, 2.823, 2.697], [8.372, 5.407, 7.656], [2.856, 8.888, 0.561], [6.417, 3.12, 1.291], [6.578, 5.573, 1.524], [8.236, 6.3, 4.957], [1.676, 4.829, 1.509], [5.811, 4.324, 8.367], [8.379, 10.236, 6.632], [9.404, 1.796, 8.672], [0.116, 0.23, 3.112], [5.503, 8.504, 0.84], [2.672, 3.981, 5.435], [9.342, 7.635, 7.097], [8.18, 4.166, 10.202], [0.149, 2.383, 0.812], [0.207, 4.731, 9.37], [2.718, 0.506, 1.988], [2.33, 5.329, 7.66], [9.423, 7.077, 0.027], [7.741, 8.969, 9.399], [7.814, 7.943, 2.007], [7.71, 9.502, 4.161], [6.855, 6.35, 9.424], [4.225, 7.25, 9.061], [5.015, 2.664, 5.758], [2.552, 3.119, 9.29], [7.757, 2.886, 6.161], [6.934, 1.675, 3.636], [3.783, 3.19, 2.915], [1.521, 2.122, 6.983], [6.225, 5.074, 6.066], [5.196, 9.53, 8.46], [3.516, 9.61, 6.263], [2.939, 1.249, 4.717], [6.371, 7.048, 3.81], [0.819, 9.683, 5.868], [1.223, 2.813, 3.429], [6.608, 1.814, 8.064], [2.31, 8.271, 8.064], [1.812, 6.66, 10.08], [7.918, 0.575, 1.278], [10.187, 9.39, 8.392]], "Si": [[2.776, 7.832, 9.578], [2.458, 1.881, 8.287], [6.413, 5.511, 4.485], [6.378, 0.208, 4.062]], "Ti": [[1.032, 2.922, 5.389], [6.008, 8.125, 9.359], [9.429, 5.976, 6.215], [4.245, 8.102, 7.146], [9.546, 10.07, 4.799], [2.191, 4.88, 9.314], [5.835, 4.524, 0.103], [3.396, 5.302, 2.468]]}}, "run_times": ["melt and quench on the learned potential PET-MAD-S 1.6 (with VASP's single points, to correct its pressure), 6 runs (101 to 104 atoms): 3,014 to 10,109 s each on 4 vCPUs (AMD EPYC, Intel Xeon).", "r²SCAN+rVV10 relaxation in VASP, 6 runs (101 to 104 atoms): 365 to 1,616 s each on 16 vCPUs (AMD EPYC).", "r²SCAN response to a field in VASP, 4 runs (101 atoms): 551 to 1,311 s each on 16 vCPUs (AMD EPYC, Intel Xeon).", "r²SCAN+rVV10 force constants in VASP, 4 runs (101 atoms): 453 to 681 s each on 16 vCPUs (AMD EPYC).", "r²SCAN+rVV10 elastic constants in VASP, 6 runs (101 to 104 atoms): 713 to 1,171 s each on 16 vCPUs (AMD EPYC, Intel Xeon).", "HSE06 levels in VASP, 4 runs (101 atoms): 119 to 214 s each on 16 vCPUs (AMD EPYC, Intel Xeon).", "r²SCAN optical spectrum in VASP, 4 runs (101 atoms): 401 to 751 s each on 16 vCPUs (AMD EPYC, Intel Xeon)."]}